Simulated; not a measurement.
{"formula": "Na4CeAc3S8", "space_group": "R-3m", "property": "magnetic ground state among collinear orders", "method": {"name": "r²SCAN+rVV10", "program": "dft", "known_error": "On compounds of Ce, Yb and the actinides in our tests, it told rightly whether a magnet has a net moment or is an antiferromagnet in 29 of 41, and gave moments to 30 of 43 that have no magnetic order."}, "notes": ["The moments are spins alone, and a site's is that within a sphere whose radius is about 0.4 of its atom's shortest bond.", "The values with spin–orbit coupling rest on a further run, with no atom moved and the spins started along c. All the others leave it out. A small change in Ce's spin doesn't show that the coupling matters little.", "r²SCAN leaves the 4f electron of trivalent Ce at the Fermi level, which can make an insulator a metal. A partly filled 4f shell has several states in r²SCAN, and a calculation can end in one that is up to 0.1 eV per atom above the lowest.", "The moment on Ce is the spin alone, without the orbital moment, which opposes the spin and is usually larger."], "caution": "Some of these results are doubtful; see the notes after them.", "structure": {"cell": {"a": 8.6, "c": 19.739}, "sites": [["Na", "3a", 0, 0, 0], ["Na", "9e", 0.5, 0, 0], ["Ce", "3b", 0, 0, 0.5], ["Ac", "9d", 0.5, 0, 0.5], ["S", "6c", 0, 0, 0.2491], ["S", "18h", 0.1621, 0.8379, 0.5807]], "relaxed_in": "r²SCAN+rVV10", "starting_structure": "a calculated one from the Alexandria database"}, "values": {"magnetic_order": "ferromagnetic", "kind_of_order_is_decided_in_this_method": false, "net_moment_μB_per_formula_unit": 1.0, "magnetisation_T": 0.028, "site_moments_μB": {"Ce": 1.0}, "with_spin_orbit": {"sizes_of_spin_moments_μB": {"Ce": 0.99}, "net_spin_moment_μB_per_formula_unit": 0.99}, "without_it_on_the_same_k_points": {"sizes_of_spin_moments_μB": {"Ce": 1.0}, "net_spin_moment_μB_per_formula_unit": 1.0}, "list_of_orders": [{"order": "spins opposed in 2/3 of the Ce–Ce pairs at 8.24 Å", "energy_meV_per_magnetic_atom": -0.1}, {"order": "spins opposed in 1/3 of the Ce–Ce pairs at 8.24 Å", "energy_meV_per_magnetic_atom": -0.1}, {"order": "spins opposed in all of the Ce–Ce pairs at 8.24 Å", "energy_meV_per_magnetic_atom": -0.1}, {"order": "parallel spins", "energy_meV_per_magnetic_atom": 0}]}, "ground_state": {"method": "r²SCAN+rVV10", "program": "dft", "energy_above_hull_meV_per_atom": 10}, "notes_on_the_results": {"notes": ["By their coarse meshes of k-points, the list's energies can be several meV off.", "The magnetic order is undecided, since the lowest states are too close to rank with confidence. One of them has opposed spins and no net moment, and the values are for another. The spins lie 8.2 Å or more apart and hardly couple, so they would be paramagnetic at all but the lowest temperatures.", "No state is clearly lower than this one, of those found from five collinear starts. The list's distances and energies, per Ce, are from rougher runs with fewer k-points, on the structure relaxed from parallel spins. With the full k-points, and relaxed only where that promised a gain, the best other state lies 0.1 meV per Ce lower. That is so slight that parallel spins are shown by convention. The list leaves out the state without moments, which lies at +694.", "Beside the open 4f shell of trivalent Ce, the gap in r²SCAN+rVV10 usually opens at the 4f levels, and one of this size was typically a third of HSE06's in our tests."]}}